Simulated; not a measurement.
{"formula": "Ca(OH)Cl", "space_group": "P6_3mc", "property": "point defect", "of": {"defect": "interstitial Ca"}, "method": {"name": "HSE06 supercell at one k-point, with the atoms held where r²SCAN left them after a search in PBEsol, and corrected for its size", "program": "VASP 6.6.1, with our DFT code for the band gap and the permittivities, and pydefect 0.10.1 for the correction"}, "notes": ["Charges from +2 to −4 were calculated, in a supercell of 56 atoms whose images lie 10.2 Å apart. There, at one mean-value k-point, away from Γ, VASP relaxed 19 defect structures with PBEsol, and then, with r²SCAN, the best at each charge that the defect held. A relaxation stops, often at its first step in the second functional, once it is predicted to gain under 4 meV more in the first or 8 meV in the second, and that gain is counted. One that runs out of steps may have up to 50 meV left. The size correction (after Kumagai and Oba) uses a static permittivity of 6.2 to 7.0 by axis.", "The remaining notes are on the crystal's structure and ground state.", "The gap in r²SCAN is typically 20 to 30% too narrow, by our tests."], "caution": "Some of these results are doubtful; see the notes after them.", "values": {"host_band_gap_eV": 6.89, "stable_charges": [2, 0], "further_charges_may_be_stable": true, "transition_levels": [{"charges": "+2/0", "above_valence_band_eV": 4.5, "below_conduction_band_eV": 2.39}]}, "structure": {"cell": {"a": 3.866, "c": 9.81}, "sites": [["Ca", "2b", "1/3", "2/3", 0], ["O", "2a", 0, 0, 0.0667], ["H", "2a", 0, 0, 0.1652], ["Cl", "2b", "1/3", "2/3", 0.3164]], "relaxed_in": "r²SCAN", "starting_structure": "a calculated one from the Materials Project"}, "ground_state": {"method": "r²SCAN", "program": "our DFT code", "energy_above_hull_meV_per_atom": 0, "magnetic_order": "none"}, "notes_on_the_results": {"notes": ["VASP then ran HSE06 on five of the defect's structures and on the perfect cell, with the atoms held. Those are the states that were stable in r²SCAN or might become so, and the hybrid hasn't tested any other charge. The valence-band top is the perfect cell's highest level, moved by r²SCAN's step from its k-point to the true top, and the gap of 6.9 eV is HSE06's by our DFT code.", "The study in r²SCAN has these doubts. A charge more negative than 0 would be unusual for this defect, and isn't counted. Whether a charge more negative than 0 is stable isn't known, since that turns on an energy that this method can't give. The hybrid ran only on its structures, so a level beside a charge of −1 isn't settled here either.", "As the Fermi level rises through the gap, the defect's charge seems to go from +2 to 0, then −1, then −2. (+2/0) lies 4.50 eV above the valence-band top and 2.39 eV below the conduction-band bottom. It takes more than one electron at once (negative U), and there the charge +1 lies 1.43 eV higher. (0/−1) isn't settled, and came out 6.67 eV above the valence-band top and 0.22 eV below the conduction-band bottom. (−1/−2) isn't settled, and came out 6.71 eV above the valence-band top and 0.19 eV below the conduction-band bottom.", "Counting from the valence-band top, the study from r²SCAN's energies, in the same gap, has (+2/0) at 4.39 eV; (0/−1) at 6.63 eV; (−1/−2) at 6.69 eV. Not all of that study's levels are settled.", "At a charge of +2, it has 3 O at 2.34 Å, 3 H at 2.49 Å and 3 Cl at 2.64 Å. At a charge of 0, it has 1 O at 2.07 Å, 1 H at 2.21 Å and 3 Cl at 2.58 to 2.65 Å, and one H atom has moved 2.1 Å away from it. At a charge of −1, with one unpaired electron and 54% of the atoms' spin on three Ca, it has 2 O at 2.25 Å, 1 H at 2.61 Å and 3 Cl at 2.62 to 2.71 Å, and 2 H atoms have moved 2.0 to 2.3 Å off their sites. At a charge of −2, it has 2 O at 2.26 to 2.31 Å, 3 Cl at 2.65 to 2.75 Å and 1 H at 2.67 Å, and 2 H atoms have moved 2.1 to 2.4 Å off their sites.", "At a charge of −2 and −4 at least one starting structure didn't settle, or rearranged the whole cell, and is left out. That near the conduction-band bottom, and at so high a charge, (−1/−2) may not lie in the gap at all, given the error of the correction for the cell's size. At a charge of −1 or −2 the defect has more electrons than its kind usually holds. The extra electrons may be trapped on the host's atoms beside it, and no run shows whether they would be lower if trapped far away.", "Only its likeliest places were calculated, so a lower one may have been missed. At a charge of 0 it has pushed one H so far that it may have taken that atom's site, and left that atom as the interstitial. The two may then cost less apart. Only the nearest neighbours are listed, so longer bonds may be left out.", "HSE06 often makes so wide a gap too narrow, by a few tenths of an eV or, in the widest, by over 2 eV, so levels may lie further from one edge or both than is given, and one just inside the true gap may be missed."], "on_the_method": {"known_error": "This sort of defect wasn't checked systematically, but donors' levels deeper than 0.1 eV were 0.3 eV from measured ones on average, and anion vacancies' 0.5 eV."}}, "run_times": {"this_property": ["Our DFT code, r²SCAN single point (8 atoms, 108 k-points): 7 s on 4 vCPUs (Intel Xeon).", "Our DFT code, HSE06 single point with band energies (8 atoms, 50 k-points, bands at 1 k-point): 7 s on 16 vCPUs (AMD EPYC).", "Our DFT code, r²SCAN single point with band energies (8 atoms, 192 k-points, bands at 4 k-points): 8 s on 4 vCPUs (Intel Xeon).", "Our DFT code, r²SCAN DFPT Γ-point phonons, permittivity and Born charges with their ground state (8 atoms, 108 k-points, further k-points of its own for the field's response): 23 s on 4 vCPUs (AMD EPYC).", "pydefect, finite-size charge corrections, 26 runs: 1 to 3 s each on 4 vCPUs, summing to 41 s.", "Its runs, timed or not, include those on the perfect crystal, and the semilocal search for the defect's structures."]}}